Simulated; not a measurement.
{"formula": "Sr2CuRhO6", "space_group": "I4/m", "property": "magnetic ordering temperature, exchange couplings and magnons", "method": {"name": "r²SCAN linear response, with a classical Monte Carlo", "program": "The DFT code and UppASD 6.0.2"}, "notes": ["These values belong to the calculated collinear order, which may well not be the real one, and another order would have others.", "The spins are turned slightly, with all the electrons free to relax, and the energy is mapped on E = −Σ J e·e over pairs of unit vectors, so a positive J favours parallel spins.", "The Curie–Weiss temperature is much rougher than an ordering temperature, and can have the wrong sign where couplings compete.", "A coupling's neighbours are the number of such pairs that an atom of its first site has, on average.", "An element's sites are numbered as they come in the structure.", "The remaining notes are on the crystal's structure and ground state.", "Without a U, r²SCAN can turn an insulating oxide or halide with moments into a metal.", "r²SCAN can give a metal moments that are too large, or that the real one lacks, and can choose the wrong order."], "caution": "Some of these results are doubtful; see the notes after them.", "values": {"curie_temperature_K": 343, "mean_field_temperature_K": 479, "curie_weiss_temperature_K": 307, "model_keeps_the_order": true, "magnon_bandwidth_meV": 294, "mean_spins_with_what_they_induce_μB": {"Cu": 1.42, "Rh": 2.58}, "chief_couplings": [{"pair": "Cu–Rh", "distance_Å": 3.84, "neighbours": 4, "J_meV": 22.2}, {"pair": "Cu–Rh", "distance_Å": 4.06, "neighbours": 2, "J_meV": 6.2}, {"pair": "Cu–Cu", "distance_Å": 5.43, "neighbours": 4, "J_meV": 3.0}, {"pair": "Cu–Cu", "distance_Å": 7.68, "neighbours": 4, "J_meV": 4.4}, {"pair": "Cu–Cu", "distance_Å": 8.12, "neighbours": 2, "J_meV": 16.2}, {"pair": "Rh–Rh", "distance_Å": 5.59, "neighbours": 8, "J_meV": -1.6}, {"pair": "Rh–Rh", "distance_Å": 7.68, "neighbours": 4, "J_meV": -1.8}]}, "structure": {"cell": {"a": 5.428, "c": 8.121}, "sites": [["Sr", "4d", 0, 0.5, 0.25], ["Cu", "2a", 0, 0, 0], ["Rh", "2b", 0, 0, 0.5], ["O", "4e", 0, 0, 0.2602], ["O", "8h", 0.2031, 0.3004, 0]], "relaxed_in": "r²SCAN", "starting_structure": "a calculated one from the Alexandria database"}, "ground_state": {"method": "r²SCAN", "program": "dft", "energy_above_hull_meV_per_atom": 25, "magnetic_order": "ferromagnetic"}, "notes_on_the_results": {"notes": ["An oxide or a halide without a gap is often a false metal, whose couplings can be far from the real crystal's.", "In this calculation it is a metal. The moments on O1 (0.27 μB) and O2 (0.30 μB) count as induced, and not as spins. Induced moments are by Hirshfeld's partitioning.", "All of one atom's couplings add up to: Cu +156, Rh +74.7 meV. The model fades them out between 12 and 24 Å, and each sum is of the faded ones, though the chief couplings are given whole.", "In the model this order is stable against every small turn, so no spiral, canting or other order lies lower.", "The magnons are from linear spin-wave theory without anisotropy, and the stiffness D of ħω = Dq² is 258 meV Å², the geometric mean of three principal values that run from 190 to 460. That is an exchange stiffness A of 3.5 pJ/m. But the long waves depend too much on distant couplings for that to be given as a value. The higher magnons would be broadened by the electrons' spin flips.", "The response is on a k-mesh of 729 points, with a smearing of 0.1 eV.", "A metal's distant couplings converge slowly. In our test on 142 metals of up to 16 atoms, by the force theorem, a k-mesh 1.5 times as fine, with the couplings faded out by 36 Å, changed the mean-field temperature by a median 1%. It changed those stiffnesses and magnon speeds that we would give as values by a median 3%, and one in ten by over 14%, and it reversed the order's stability against small turns in 9 of the metals.", "The remaining notes are on the crystal's structure and ground state.", "The Cu and Rh ions lie on a symmetry axis and, by a rough count from the net moment, may have their d level partly filled, and no run started from a Jahn–Teller distortion that alternates from ion to ion. So r²SCAN could have missed a gap that needs such a distortion, or an order of the orbitals or charges.", "The ground state leaves out spin–orbit coupling, which is strong on Rh, and can change or remove the moments, and with them the order and any gap."]}, "run_times": {"this_property": ["r²SCAN single point (10 atoms, 5×5×5 k-mesh, spin-polarised, light settings): 9 s on 4 vCPUs (AMD EPYC).", "r²SCAN single point with exchange couplings (10 atoms, 9×9×9 k-mesh, spin-polarised): 3.2 min on 8 vCPUs (Intel Xeon).", "UppASD, classical Heisenberg Monte Carlo temperature scan with the model's ground state and spin waves (2 spins and 986 couplings per cell, supercells of some thousands of spins): 5.2 min on 2 vCPUs (Intel Xeon).", "Together these used 37 vCPU-minutes."]}}